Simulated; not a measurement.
{"formula": "LaYAu", "space_group": "Amm2", "property": "electric field gradients and quadrupole couplings", "method": {"name": "r²SCAN", "program": "dft", "known_error": "These runs use's own PAW data, which differ from the ground state's."}, "notes": ["The gradients are for atoms at rest. Vzz is the tensor's principal value of largest size. A coupling is the size of eQVzz/h, for the isotope's tabulated quadrupole moment Q (Stone, IAEA, INDC(NDS)-0833, 2021). A site's number counts its element's sites in the structure's order.", "Spin–orbit coupling is left out, which can move the gradients at and beside Au. In our tests it moved some heavy elements' by next to nothing, and Bi's in Bi₂Se₃ by over half."], "caution": "Some of these results are doubtful; see the notes after them.", "values": {"sites": {"La1": {"Vzz_1e21_V_per_m2": -11.2, "asymmetry": 0.12, "isotope": "139La", "quadrupole_coupling_size_MHz": 56.0, "highest_NQR_line_MHz": 12.0}, "La2": {"Vzz_1e21_V_per_m2": 4.74, "asymmetry": 0.92, "isotope": "139La", "quadrupole_coupling_size_MHz": 23.6, "highest_NQR_line_MHz": 4.6}, "Y1": {"Vzz_1e21_V_per_m2": -8.04, "asymmetry": 0.67}, "Y2": {"Vzz_1e21_V_per_m2": -4.33, "asymmetry": 0.15}, "Au1": {"Vzz_1e21_V_per_m2": -19.4, "asymmetry": 0.13, "Vzz_axis": "along a", "isotope": "197Au", "quadrupole_coupling_size_MHz": 257, "highest_NQR_line_MHz": 129}, "Au2": {"Vzz_1e21_V_per_m2": 21.2, "asymmetry": 0.18, "Vzz_axis": "towards a neighbouring Y", "isotope": "197Au", "quadrupole_coupling_size_MHz": 281, "highest_NQR_line_MHz": 141}}}, "structure": {"cell": {"a": 5.043, "b": 12.23, "c": 8.462}, "sites": [["La", "2a", 0, 0, 0], ["La", "4d", 0, 0.194, 0.4012], ["Y", "2b", 0.5, 0, 0.3154], ["Y", "4e", 0.5, 0.1387, 0.7099], ["Au", "2a", 0, 0, 0.6297], ["Au", "4e", 0.5, 0.1587, 0.0546]], "relaxed_in": "r²SCAN", "starting_structure": "a calculated one from the Alexandria database"}, "ground_state": {"method": "r²SCAN", "program": "dft", "energy_above_hull_meV_per_atom": 46, "magnetic_order": "none"}, "notes_on_the_results": {"notes": ["By Löwdin's projections in the DFT code, Au1's d orbitals hold 9.50 electrons, and dxy + dx²−y² − (dxz + dyz)/2 − dz² is 0.00, with z along the axis of Vzz; Au2's d orbitals hold 9.52 electrons, and dxy + dx²−y² − (dxz + dyz)/2 − dz² is 0.00, with z along the axis of Vzz. These counts move charge from anions to cations, so they compare only between sites with like neighbours, and to about 0.03 electron. A positive imbalance makes Vzz more positive, but uneven p orbitals, which aren't counted, often outweigh it.", "The gradient at Au1 and Au2 is less sure than the known error says. Those of linear gold(I) were 11 to 38% too small, and those of square-planar gold(III) up to 1.9 mm/s off, most of all where the measured one is near zero.", "At La1, La2, Y1 and Y2, a coarser mesh of k-points may change the gradient by up to a quarter, or by 0.04 × 10²¹ V/m² where it is small.", "Where the asymmetry is near 1, Vzz's sign and axis say little."]}, "run_times": {"this_property": ["r²SCAN single point with electric field gradients (9 atoms, 1,536 k-points): 3.0 min on 16 vCPUs (Intel Xeon).", "r²SCAN single point with electric field gradients on a coarser k-mesh as a check (9 atoms, 720 k-points): 3.4 min on 4 vCPUs (Intel Xeon).", "r²SCAN single point (9 atoms, 336 k-points): 97 s on 4 vCPUs (Intel Xeon).", "Together these used 67 vCPU-minutes."]}}